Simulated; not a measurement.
{"formula": "Tl3Cu2SnBr9", "space_group": "P-3m1", "property": "Mössbauer parameters", "of": {"nucleus": "119Sn"}, "method": {"name": "r²SCAN+rVV10", "program": "dft", "known_error": "In our tests its isomer shifts missed 27 measured ones by 0.12 mm/s on average, and its splittings were typically a quarter off, and too large for tin(II)."}, "notes": ["The parameters are for atoms at rest. Velocities are for the γ ray of 23.87 keV. The splitting has the sign of eQVzz, for the excited level's tabulated quadrupole moment Q of −132 mb (Stone, IAEA, INDC(NDS)-0833, 2021).", "The hyperfine field rests on the calculated magnetic order, leaves out its orbital and dipolar parts, and isn't given as a value. At Sb in Pd₂MnSb it was 15% too large (Phys. Rev. C 13, OSTI 7362589).", "The isomer shift is against CaSnO₃ or SnO₂, from the density at the nucleus by a straight line that is fitted to the measured shifts of 27 sites. How well it ranks similar crystals hasn't been tested.", "Spin–orbit coupling is left out, which can move the gradients at and beside Tl and Sn. In our tests it moved some heavy elements' by next to nothing, and Bi's in Bi₂Se₃ by over half.", "The gradients are those of the magnetic state, whose order, uneven filling of the orbitals or slight distortion can give a site a gradient or an asymmetry that the structure's symmetry forbids.", "The remaining notes are on the crystal's structure and ground state.", "r²SCAN binds monovalent Cu in halides too weakly against divalent Cu and the metal, by 0.3 to 0.5 eV for each Cu atom in our tests against measurement. So it makes the real CuCl, CuBr and CuI unstable, and halides with less Cu too stable.", "Without a U, r²SCAN+rVV10 can turn an insulating oxide or halide with moments into a metal.", "r²SCAN+rVV10 can give a metal moments that are too large, or that the real one lacks, and can choose the wrong order."], "caution": "The crystal's structure or ground state is in some doubt; see the notes after the results.", "structure": {"cell": {"a": 7.36, "c": 9.086}, "sites": [["Tl", "1a", 0, 0, 0], ["Tl", "2d", "1/3", "2/3", 0.292], ["Cu", "2d", "1/3", "2/3", 0.848], ["Sn", "1b", 0, 0, 0.5], ["Br", "3e", 0.5, 0, 0], ["Br", "6i", 0.1714, 0.8286, 0.6736]], "relaxed_in": "r²SCAN+rVV10", "starting_structure": "a calculated one from the Alexandria database"}, "values": {"sites": {"Sn": {"isomer_shift_mm_per_s": 2.36, "quadrupole_splitting_mm_per_s": 0.02, "Vzz_1e21_V_per_m2": -0.196, "asymmetry": 0, "Vzz_axis": "along c", "contact_hyperfine_field_T": null}}}, "ground_state": {"method": "r²SCAN+rVV10", "program": "dft", "energy_above_hull_meV_per_atom": 43, "magnetic_order": "ferromagnetic", "kind_of_order_is_decided_in_this_method": false}, "notes_on_the_results": {"notes": ["At Sn the calculation gives a contact hyperfine field of −23.1 T, counted as positive along the crystal's net spin moment.", "By Löwdin's projections, Sn's valence shell holds 1.48 s and 1.78 p electrons, of which the p orbital along the axis of Vzz holds 0.59 electrons, and the two across it 0.59 each on average. These counts move charge from anions to cations, so they compare only between sites with like neighbours, and to about 0.03 electron. In our tests an imbalance of under 0.2 electron followed the gradient poorly. In a few test crystals an s electron was worth about +3.6 mm/s of shift, and a p electron −0.4.", "The remaining notes are on the crystal's structure and ground state.", "The magnetic order is undecided, since the lowest states are too close to rank with confidence.", "The ground state's Fermi level lies about 1.3 eV below a gap of about 0.8 eV, with 2 holes between them for every 15 atoms.", "Spin–orbit coupling takes the ground state's density of states at the Fermi level from 0.22 to 0.28 per eV per atom.", "The moments vanish in a run with spin–orbit coupling, so the magnetic order that is given may exist only without it."]}, "run_times": {"this_property": ["r²SCAN+rVV10 single point with electric field gradients, 2 runs (15 atoms, spin-polarised): 21 s (525 k-points) and 41 s (288 k-points) on 16 vCPUs.", "r²SCAN+rVV10 single point (15 atoms, 288 k-points, spin-polarised): 75 s on 16 vCPUs (Intel Xeon).", "Together these used 37 vCPU-minutes."]}}